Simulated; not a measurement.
{"formula": "GdRuO4", "space_group": "P-1", "property": "Mössbauer parameters", "of": {"nucleus": "155Gd"}, "method": {"name": "r²SCAN", "program": "dft", "known_error": "In our tests its isomer shifts missed 17 measured ones by 0.02 mm/s on average, of a range of 0.7."}, "notes": ["The parameters are for atoms at rest. Velocities are for the γ ray of 86.5 keV. The coupling is eQVzz, for the ground level's tabulated quadrupole moment Q of +1270 mb (Stone, IAEA, INDC(NDS)-0833, 2021). A site's number counts its element's sites in the structure's order.", "The isomer shift is against a source in SmPd₃, from the density at the nucleus by a straight line that is fitted to the measured shifts of 17 sites. Thirteen of those sites are in closely related silicides, and none is in an oxide. In our tests on three metals, Vzz was 0.4 to 1.6 times the measured one.", "Spin–orbit coupling is left out, which can move the gradients at and beside Gd. In our tests it moved some heavy elements' by next to nothing, and Bi's in Bi₂Se₃ by over half.", "The gradients are those of the magnetic state, whose order, uneven filling of the orbitals or slight distortion can give a site a gradient or an asymmetry that the structure's symmetry forbids.", "The remaining notes are on the crystal's structure and ground state.", "r²SCAN can choose the wrong magnetic order, or give one to a crystal that really has none."], "caution": "The crystal's structure or ground state is in some doubt; see the notes after the results.", "structure": {"cell": {"a": 5.373, "b": 7.443, "c": 7.484, "alpha": 79.84, "beta": 87.46, "gamma": 89.53}, "sites": [["Gd", "2i", 0.2023, 0.4013, 0.3244], ["Gd", "2i", 0.2665, 0.8955, 0.3616], ["Ru", "2i", 0.2398, 0.2979, 0.834], ["Ru", "2i", 0.2814, 0.8019, 0.836], ["O", "2i", 0.0233, 0.8758, 0.67], ["O", "2i", 0.0424, 0.3268, 0.6136], ["O", "2i", 0.0871, 0.799, 0.0556], ["O", "2i", 0.1577, 0.5535, 0.8343], ["O", "2i", 0.3694, 0.0532, 0.8273], ["O", "2i", 0.3998, 0.2929, 0.0608], ["O", "2i", 0.4733, 0.629, 0.3094], ["O", "2i", 0.4989, 0.1772, 0.3889]], "relaxed_in": "r²SCAN", "starting_structure": "a guess, made by putting other elements into another crystal's structure, and relaxing or resizing it with learned potentials"}, "values": {"sites": {"Gd1": {"isomer_shift_mm_per_s": 0.51, "quadrupole_coupling_mm_per_s": 5.48, "Vzz_1e21_V_per_m2": 12.4, "asymmetry": 0.31, "Vzz_axis": "at 89° to its shortest bond (to O)"}, "Gd2": {"isomer_shift_mm_per_s": 0.55, "quadrupole_coupling_mm_per_s": 8.09, "Vzz_1e21_V_per_m2": 18.4, "asymmetry": 0.6, "Vzz_axis": "at 37° to its shortest bond (to O)"}}, "mean_isomer_shift_mm_per_s": 0.53}, "ground_state": {"method": "r²SCAN", "program": "dft", "energy_above_hull_meV_per_atom": 0, "magnetic_order": "ferrimagnetic", "kind_of_order_is_decided_in_this_method": false}, "notes_on_the_results": {"notes": ["No hyperfine field is given, since in our tests at Eu and Gd its contact part was 3 to 8 times the whole measured field.", "The remaining notes are on the crystal's structure and ground state.", "The crystal's relaxation began in space group P2_1/c with 24 atoms in the primitive cell, and didn't keep that symmetry.", "The magnetic order is undecided, since the lowest states are too close to rank with confidence.", "The magnetic order is in doubt, since the runs that ranked the orders may have filled the orbitals differently.", "Without a U, the gap in r²SCAN of a compound with moments on an open d shell can be several times too narrow.", "The ground state leaves out spin–orbit coupling, which is strong on Ru, and can change or remove the moments, and with them the order and any gap."]}, "run_times": {"this_property": ["r²SCAN single point with electric field gradients (24 atoms, 128 k-points, spin-polarised): 2.1 min on 16 vCPUs (AMD EPYC)."]}}